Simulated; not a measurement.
{"formula": "LaScO3", "space_group": "Pnma", "property": "pair of antisites", "of": {"defect": "La and Sc on each other's sites", "charge": 0}, "method": {"name": "r²SCAN supercell, relaxed in a fixed cell", "program": "dft", "known_error": "It wasn't checked against measurement; in seven tests a larger cell changed it by up to 0.34 eV, and may change it by more where the two atoms aren't neighbours or leave their sites."}, "notes": ["Two nearby atoms of unlike elements, from among La and Sc, were exchanged in a supercell of 80 atoms that repeats every 11.4 Å, and all atoms were relaxed in the fixed cell.", "Only the neutral defect was calculated, though in a crystal with a gap a charged one may cost less.", "The remaining notes are on the crystal's structure and ground state.", "The gap in r²SCAN is typically 20 to 30% too narrow, by our tests."], "structure": {"cell": {"a": 5.795, "b": 8.097, "c": 5.678}, "sites": [["La", "4c", 0.0439, 0.25, 0.4891], ["Sc", "4a", 0, 0, 0], ["O", "4c", 0.4678, 0.25, 0.5979], ["O", "8d", 0.2041, 0.5521, 0.7042]], "relaxed_in": "r²SCAN", "starting_structure": "a measured one from the Crystallography Open Database"}, "values": {"energy_to_exchange_two_nearby_atoms_eV": 3.28}, "ground_state": {"method": "r²SCAN", "program": "dft", "energy_above_hull_meV_per_atom": 0, "magnetic_order": "none"}, "notes_on_the_results": {"notes": ["The cheapest pair is La–Sc (3.75 Å), whose exchange takes 3.28 eV.", "The mean distance to the atoms that were nearest to each site goes from 2.44 to 2.12 Å with Sc on La's site and from 2.11 to 2.34 Å with La on Sc's site. The distances that shorten by 0.4 Å or more, to under 3.6 Å, are 1 O–Sc from 2.89 to 2.42 Å, 1 O–O from 3.93 to 3.20 Å, 1 O–O from 3.93 to 3.49 Å and 1 O–O from 4.55 to 3.56 Å. One O atom moves by 0.7 Å.", "The crystal's gap in r²SCAN is 4.50 eV, and the swap leaves no level deep in it, and no free electrons or holes.", "A learned potential (PET-OMat) gave DFT its first guesses, and found no other low minimum by pushing the atoms around this pair, leaving aside any in which it goes back. Also relaxed: La–Sc (3.55 Å), 0.02 eV higher; La–Sc (3.45 Å), 0.02 eV higher; La–Sc (3.33 Å), 0.14 eV higher."]}, "run_times": {"this_property": ["The learned potential PET-OMat, relaxations of a supercell with an antisite pair (80 atoms, 4 defect positions): 30 s on 16 vCPUs (AMD EPYC).", "r²SCAN relaxation in a fixed cell, 5 runs (80 atoms, 8 k-points): from 1.9 min to 4.8 min (both of those: 5 steps) on 16 vCPUs (AMD EPYC), summing to 14 min.", "r²SCAN single point, 12 runs (80 atoms): from 37 s (16 k-points) to 3.7 min (8 k-points, spin-polarised) on 16 vCPUs, summing to 18 min.", "r²SCAN single point, 2 runs (20 atoms): 5 s (32 k-points) and 7 s (64 k-points) on 4 vCPUs (AMD EPYC).", "Together these used 8.7 vCPU-hours.", "Its runs, timed or not, include those on the perfect crystal."]}}